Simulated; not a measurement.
{"formula": "Li2MgSi", "space_group": "P-43m", "property": "point defect", "of": {"defect": "Li on Mg's site", "site": ["Mg", "3c", 0, 0.5, 0.5]}, "method": {"name": "r²SCAN supercell at one k-point, searched from several starting structures in PBEsol, corrected for its size, and set against HSE06's band edges", "program": "VASP 6.6.1, with our DFT code for the band edges and the permittivity, and pydefect 0.10.1 for the correction"}, "notes": ["Aligned by the mean electrostatic potential, HSE06's valence-band top lies 0.18 eV below r²SCAN's, and its conduction-band bottom 0.04 eV below r²SCAN's, whose gap is 0.36 eV with the supercell's settings. Unless it is said below, a deep level stays put while those edges move, so its depth changes by that edge's shift.", "Only the nearest neighbours are listed, so longer bonds may be left out.", "The remaining notes are on the crystal's structure and ground state.", "A real form can lie above another if it is made at high pressure or temperature. DFT can also misrank two forms, as r²SCAN puts rutile above anatase, and hcp Co above bcc."], "caution": "The crystal's structure or ground state is in some doubt; see the notes after the results.", "values": {"host_band_gap_eV": 0.49, "stable_charges": [0, -1], "transition_levels": [{"charges": "0/-1", "above_valence_band_eV": 0.01, "below_conduction_band_eV": 0.49, "kind": "shallow acceptor"}], "formation_energy_with_fermi_level_at_valence_band_top_eV": {"0": 0.16, "-1": 0.17}, "formation_energy_with_fermi_level_in_mid_gap_eV": -0.08, "growth_for_these_energies": {"favours_the_defect": "most", "chemical_potentials_from_elements_at_0_K_eV": {"Li": -0.24, "Mg": -0.22}, "in_equilibrium_with": ["solid Li₁₄MgSi₄ from the Materials Project", "solid Li₅Si₂ (structure by analogy)"]}, "opposite_growth": {"chemical_potentials_from_elements_at_0_K_eV": {"Li": -0.24, "Mg": 0.0}, "in_equilibrium_with": ["elemental Mg", "solid Mg₂Si from the Materials Project"], "adds_to_formation_energy_eV": 0.21}}, "structure": {"cell": {"a": 6.348}, "sites": [["Li", "1a", 0, 0, 0], ["Li", "3d", 0.5, 0, 0], ["Li", "4e", 0.227, 0.227, 0.227], ["Mg", "1b", 0.5, 0.5, 0.5], ["Mg", "3c", 0, 0.5, 0.5], ["Si", "4e", 0.7526, 0.7526, 0.7526]], "relaxed_in": "r²SCAN", "starting_structure": "a calculated one from the Materials Project"}, "ground_state": {"method": "r²SCAN", "program": "our DFT code", "energy_above_hull_meV_per_atom": 7, "magnetic_order": "none"}, "notes_on_the_results": {"notes": ["Charges from +1 to −1 were calculated, in a supercell of 64 atoms whose images lie 11.0 Å apart. There, at one mean-value k-point, away from Γ, VASP relaxed nine defect structures with PBEsol, and then, with r²SCAN, the best at each charge that the defect held. A relaxation stops, often at its first step in the second functional, once it is predicted to gain under 4 meV more in the first or 8 meV in the second, and that gain is counted. One that runs out of steps may have up to 50 meV left. The size correction (after Kumagai and Oba) uses a static permittivity of 25, from our DFT code's perturbation theory with r²SCAN. That functional gives this crystal a direct gap of only 0.46 eV, so the permittivity is a rough one, from a coarse k-mesh that avoids the points of high symmetry. Of two sites it is on the one that is lowest at a charge of −1, by 0.09 eV in PBEsol. Its other charges were started only there, and on another site its levels may differ.", "The level (0/−1) is shallow: no deeper state of its hole was found by a search that began in PBEsol, and a hydrogen-like model with a calculated band mass of 0.27 free-electron masses binds it by under 0.01 eV.", "At a charge of −1, it has 8 Li at 2.62 to 3.20 Å, 4 Si at 2.75 Å and 2 Mg at 3.17 Å, where Mg had 4 Si at 2.76 Å, 8 Li at 2.84 to 3.17 Å and 2 Mg at 3.17 Å.", "With the Fermi level less than 0.33 eV below the conduction-band bottom its energy is below zero, so it would form until it had pushed the Fermi level back.", "The remaining notes are on the crystal's structure and ground state.", "The crystal lies 7 meV per atom above another structure of this formula, one from our own calculations in space group P6_3mc.", "In r²SCAN, a gap as narrow as this crystal's is often half the real one, or less."], "on_the_method": {"known_error": "This sort of defect wasn't checked systematically, but donors' levels deeper than 0.1 eV were 0.4 eV from measured ones on average, and anion vacancies' 0.6 eV; formation energies were 0.5 eV off for Schottky and Frenkel pairs, nearly all in halides, and a like calculation of neutral oxygen vacancies was 0.8 eV off."}}, "run_times": {"this_property": ["Our DFT code, r²SCAN single point (16 atoms, 54 k-points): 8 s on 4 vCPUs (AMD EPYC).", "Our DFT code, HSE06 single point with band energies (16 atoms, 54 k-points, bands at 2 k-points): 37 s on 16 vCPUs (AMD EPYC).", "Our DFT code, r²SCAN single point with band energies (16 atoms, 5×5×5 k-mesh, bands at 4 k-points): 8 s on 4 vCPUs (AMD EPYC).", "Our DFT code, r²SCAN DFPT permittivity and Born charges with their ground state (16 atoms, 32 k-points): 2.0 min on 4 vCPUs (AMD EPYC).", "Our DFT code, r²SCAN DFPT Γ-point phonons with their ground state (16 atoms, 32 k-points): 2.8 min on 16 vCPUs (AMD EPYC).", "pydefect, finite-size charge corrections, 8 runs: 2 to 3 s each on 4 vCPUs (AMD EPYC), summing to 19 s.", "Its runs, timed or not, include those on the perfect crystal, and any on an element, but not those behind its hull of competing phases."]}}